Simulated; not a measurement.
{"material": "anatase TiO₂ with 2 Sc for Ti and 2 Sb for Ti in 8 formula units, in the lowest arrangement found, stress-free", "wanted": "its permittivity, soft modes and gap, as a capacitor's dielectric", "series": ["anatase TiO₂ with 2 Sc for Ti in 8 formula units, made neutral, in the lowest arrangement found, stress-free: what makes it neutral changes", "anatase TiO₂ with 2 M for Ti and 2 Sb for Ti in 8 formula units, in the lowest arrangement found, stress-free: M changes", "anatase TiO₂ with 2 Sc for Ti and 2 M for Ti in 8 formula units, in the lowest arrangement found, stress-free: M changes", "anatase TiO₂ with n times 1 Sc for Ti and 1 Sb for Ti, in the lowest arrangement found, stress-free: the share changes"], "method": "Plane-wave PAW DFT in VASP 6.6.1 (a patched build, r10), at 0 K and without spin, in a neutral periodic cell, Ti₄Sc₂Sb₂O₁₆. It has a cutoff of 600 eV, mostly the GW potentials, a correction for Pulay stress, and 8 k-points, moved a quarter of a step off Γ. The learned potential PET-MAD relaxed all 15 distinct arrangements of the added and missing atoms. It then searched for distortions from 241 shaken starts, and PBEsol relaxed its lowest 5 minima and went on from the lowest. The arrangements had two searches, of which the second and longer favoured symmetric ones, and replaced the first only if PBEsol put it 3 meV per formula unit lower. As the cell repeats, its added Sc and Sb atoms form endless rows of sites under 4 Å apart. Each functional relaxed the atoms and the lattice itself, and went on downhill wherever a vibration at Γ was unstable, alone or with a strain, whose stiffness was taken from the learned potential. So only distortions with this cell's period were tried. Force constants are by central differences: along all 69 directions in PBEsol, and along the soft and polar ones (14 in r²SCAN+rVV10 and 15 in the LDA) in the others, with PBEsol's between the rest. Optical permittivities and Born charges are by perturbation theory, which VASP doesn't have for meta-GGAs. So each permittivity that is labelled r²SCAN+rVV10 has that functional's structure and forces, but PBEsol's optical part and Born charges on that structure. For fields of 1 MV/cm, the atoms are relaxed at fixed strain under the field's forces on their zero-field Born charges, with the symmetry that the field leaves. Gaps are on a finer mesh through Γ. A hybrid's is for the r²SCAN+rVV10 structure, as PBEsol's gap there plus the hybrid's change from it on a coarse mesh. The dielectric-dependent hybrid is PBE0 with its share of exact exchange set to 1 over PBEsol's mean optical permittivity there.", "definitions": "Permittivities are relative and at fixed strain, for one domain with classical ions at 0 K, and have no part from moving walls, hopping defects or carriers. a, b and c are the conventional axes of the ideal anatase structure, as this cell deforms them. Where it shears them, values along a, b and c are along the three perpendicular directions that lie nearest to them. A mean is a third of the trace. A numerical range is for every force constant being 0.1 eV/Å² stiffer or softer, and a permittivity is given as over a value where a direction that carries a dipole is too flat to resolve. The permittivity between two fields is the change in electric displacement over the change in field, each applied to the relaxed cell. An axis's soft mode is the lowest transverse vibration that gives at least a tenth of the ions' permittivity along it, or else the one that gives most. Where several give about a tenth, a slight change in the forces can change which that is. A negative frequency is an imaginary one. A polar distortion is one that allows a polarisation which the ions on their ideal sites wouldn't, and may be only a dopant's off-centring. Shifts are from the nearest ideal sites, less the anions' mean shift. Their polarisation has no part from the electrons, and includes that of the atoms that move around a dopant or vacancy, which isn't ferroelectricity. Space groups hold within 0.012 Å, and coordinations are Hoppe's effective ones. A cell's framework is the bonds of the cations on Ti's sites, up to 1.3 times each one's mean length. The cell counts as its phase while it keeps most of the ideal framework's bonds, gains few others, and keeps roughly its shape, so it may be tilted, distorted, or rebuilt around a dopant.", "known_errors": ["Against measurements, where the first method is judged by marks that were set beforehand. In these checks alone, a cell with any polar distortion counts as having a 1/ε of 0, since none of the measured crystals is ferroelectric.", "1/ε of rutile, anatase, SnO₂ and GeO₂ at room temperature, in r²SCAN+rVV10, PBEsol and the LDA: 7 values are off by a mean 27%, 31% and 21%, or with signs −23%, −31% and −19% (mark 20%). That misses.", "1/ε of rutile, titanates and BaZrO₃ under 50 K, in r²SCAN+rVV10, PBEsol and the LDA: 6 values are off by a mean 32%, 49% and 31%, or with signs −27%, −49% and −2.7% (mark 20%). That misses.", "1/ε between undoped oxides or their axes, in r²SCAN+rVV10, PBEsol and the LDA: 20 changes are off by 23%, 24% and 26% of their mean size (mark 50%); the sign is right in 20, 20 and 20 of 20 (mark 80%). That passes. Scored again afterwards, with each polar cell's own permittivity: 20 changes are off by 24%, 26% and 26% of their mean size; the sign is right in 20, 19 and 20 of 20.", "1/ε with doping or alloying, in rutile, perovskites and MgO, where Al in rutile has only a sign, in r²SCAN+rVV10, PBEsol and the LDA: 7 changes are off by 132%, 122% and 136% of their mean size (mark 50%); the sign is right in 8, 5 and 7 of 10 (mark 80%). That misses. Scored again afterwards, with each polar cell's own permittivity: 7 changes are off by 62%, 72% and 63% of their mean size; the sign is right in 8, 6 and 7 of 10.", "SrTiO₃'s permittivity between ±1 MV/cm at room temperature, from a fit that is probably extrapolated, and which of two directions in rutile a field lowers more, in r²SCAN+rVV10, PBEsol and the LDA: 1 value is off by 39%, 54% and 17%, or with signs 39%, 54% and 17% (mark 30%); the sign is right in 1, 1 and 1 of 1 (mark 100%). That misses.", "Undoped oxides' soft modes at room temperature, in r²SCAN+rVV10, PBEsol and the LDA: 11 values are off by a mean 17%, 27% and 15%, or with signs −14%, −27% and −9% (mark 15%). That misses.", "Undoped oxides' lattice constants at room temperature, in r²SCAN+rVV10, PBEsol and the LDA: 12 values are off by a mean 0.2%, 0.3% and 1.2%, or with signs −0.2%, −0.3% and −1.2% (mark 0.5%). That passes.", "Undoped oxides' optical permittivity, which for the first method is PBEsol's on its structure, in r²SCAN+rVV10, PBEsol and the LDA: 7 values are off by a mean 15%, 16% and 15%, or with signs 15%, 16% and 15% (mark 10%). That misses.", "Undoped oxides' gaps, mostly optical ones, in HSE06, the dielectric-dependent hybrid, r²SCAN+rVV10, PBEsol and the LDA: 18 values are off by a mean 8%, 6%, 29%, 42% and 40%, or with signs −2.6%, 3.0%, −29%, −42% and −40% (mark 10%); 11 changes are off by 38%, 20%, 38%, 48% and 43% of their mean size (mark 50%); the sign is right in 10, 11, 10, 9 and 10 of 11 (mark 80%). That passes.", "A ferroelectric cell's permittivity is that of one frozen domain. So a dopant or strain that makes it more polar can lower it here, and yet raise it at room temperature, by bringing the Curie point nearer. No such permittivity has a check against measurements.", "A finer k-mesh moved a soft mode's force constant by up to 0.1 eV/Å² in rutile, anatase and SrTiO₃, which is about 3% of a permittivity of 100, and 30% of one of 1,000. Equivalent axes can differ by as much. Four cases were repeated whole on finer meshes, which moved their gaps by under 1%.", "In the first 63 repeats in Quantum ESPRESSO, with other potentials, PBEsol's 1/ε differed by a median 3%. Soft crystals differed more: KTaO₃'s permittivity was about 330 here and 2,500 there, and BaO's 109 and 75.", "A doped cell is one arrangement, and not an average over them. So the arrangement, and the cell's shape, can decide the sign of a change, and of a trend with the share.", "The learned potential slightly favours polar forms. Of the first 135 cells that were searched again from another seed, two ended lower, by 1 and 4 meV per formula unit. "], "static_permittivity_along_a_b_c": {"r²SCAN+rVV10": [19.7, 19.7, 17.6], "PBEsol": [20.8, 20.8, 18.2], "LDA": [19.0, 19.0, 17.0]}, "mean_static_permittivity": {"r²SCAN+rVV10": 19.0, "PBEsol": 19.9, "LDA": 18.3}, "principal_static_permittivities": {"r²SCAN+rVV10": [17.6, 19.0, 20.4], "PBEsol": [18.2, 20.1, 21.5], "LDA": [17.0, 18.5, 19.5]}, "optical_permittivity_along_a_b_c": {"PBEsol on the r²SCAN+rVV10 structure": [5.17, 5.17, 5.11], "PBEsol": [5.18, 5.18, 5.13], "LDA": [5.16, 5.16, 5.11]}, "along b (the most polarisable axis in PBEsol)": {"static_permittivity's_numerical_range": {"r²SCAN+rVV10": [19.6, 19.9], "PBEsol": [20.6, 20.9], "LDA": [18.9, 19.1]}, "permittivity_between_fields_of_±1_MV_per_cm": {"r²SCAN+rVV10": 19.8, "PBEsol": 20.8, "LDA": 19.0}, "polarisation_gained_in_each_field_uC_per_cm2": {"r²SCAN+rVV10": [1.66, 1.66], "PBEsol": [1.75, 1.75], "LDA": [1.59, 1.59]}, "energy_stored_in_each_field_J_per_cm3": {"r²SCAN+rVV10": [0.83, 0.83], "PBEsol": [0.87, 0.87], "LDA": [0.79, 0.79]}}, "soft_mode_along_a_b_c_per_cm": {"r²SCAN+rVV10": [292, 292, 194], "PBEsol": [280, 280, 187], "LDA": [284, 284, 343]}, "its_share_of_the_ions'_permittivity": {"r²SCAN+rVV10": [0.21, 0.21, 0.1], "PBEsol": [0.19, 0.19, 0.1], "LDA": [0.17, 0.17, 0.42]}, "the_cell's_lowest_and_highest_optical_vibration_per_cm": {"PBEsol": [60, 799]}, "gap_eV": {"r²SCAN+rVV10": 3.58, "PBEsol": 3.11, "LDA": 3.18, "HSE06": 4.87, "dielectric-dependent hybrid": 5.06}, "dielectric-dependent_hybrid's_share_of_exact_exchange": 0.194, "space_group": {"r²SCAN+rVV10": "P222_1", "PBEsol": "P222_1", "LDA": "P222_1"}, "a_b_c_A": {"r²SCAN+rVV10": [3.846, 3.846, 9.943], "PBEsol": [3.846, 3.846, 9.995], "LDA": [3.815, 3.815, 9.912]}, "angles_deg": {"r²SCAN+rVV10": [90.0, 90.0, 90.1], "PBEsol": [90.0, 90.0, 90.1], "LDA": [90.0, 90.0, 90.1]}, "volume_per_formula_unit_A3": {"r²SCAN+rVV10": 36.76, "PBEsol": 36.96, "LDA": 36.06}, "mean_polar_shift_of_Ti_along_a_b_c_A": {"r²SCAN+rVV10": [0.0, 0.0, 0.0], "PBEsol": [0.0, 0.0, 0.0], "LDA": [0.0, 0.0, 0.0]}, "what_explains_them_in_r²SCAN+rVV10": {"by_element": {"Sc": {"mean_bond_A": 2.081, "shortest_bond_A": 2.041, "coordination": 5.9, "largest_shift_A": 0.04, "mean_PBEsol_born_charge_along_a_b_c_e": [4.34, 4.34, 3.94]}, "Ti": {"mean_bond_A": 1.951, "shortest_bond_A": 1.882, "coordination": 5.8, "largest_shift_A": 0.06, "mean_PBEsol_born_charge_along_a_b_c_e": [5.41, 5.41, 5.33]}, "Sb": {"mean_bond_A": 1.977, "shortest_bond_A": 1.976, "coordination": 6.0, "largest_shift_A": 0.01, "mean_PBEsol_born_charge_along_a_b_c_e": [5.8, 5.8, 4.85]}, "O": {"largest_shift_A": 0.13, "mean_PBEsol_born_charge_along_a_b_c_e": [-2.62, -2.62, -2.43]}}, "framework's_bonds": {"ideal": 48, "lost": 0, "new": 0}, "valence_edge": {"over_the_mean_potential_at_the_oxygen_cores_eV": 122.12, "elements'_shares": {"O": 0.97}}, "conduction_edge": {"over_the_mean_potential_at_the_oxygen_cores_eV": 125.7, "elements'_shares": {"Ti": 0.78, "O": 0.14, "Sb": 0.07}}}, "changes": {"from": "anatase TiO₂, stress-free", "1000 over the mean static permittivity": {"r²SCAN+rVV10": 31.6, "PBEsol": 30.9, "LDA": 32.1, "methods_agree_on_the_sign": "yes"}, "the permittivity between fields of ±1 MV/cm along the most polarisable axis": {"r²SCAN+rVV10": -37.5, "PBEsol": -41.8, "LDA": -34.1, "methods_agree_on_the_sign": "yes"}, "the gap, in eV": {"r²SCAN+rVV10": 1.03, "PBEsol": 0.97, "LDA": 1.07, "HSE06": 1.18, "dielectric-dependent hybrid": 1.56, "methods_agree_on_the_sign": "yes"}}, "r²SCAN+rVV10_structure": {"cell_A": [[3.844, 3.844, 0.0], [3.848, -3.848, 0.0], [0.0, 0.0, -9.943]], "fractional_positions": {"Sc": "0.0069 0.5000 0.5000; 0.4931 0.5000 0.0000", "Ti": "0.4893 0.0000 0.5000; 0.2500 0.2526 0.2500; 0.0107 0.0000 0.0000; 0.2500 0.7474 0.7500", "Sb": "0.7500 0.2481 0.7500; 0.7500 0.7519 0.2500", "O": "0.0021 0.4988 0.2863; 0.0021 0.5012 0.7137; 0.0027 0.9979 0.7912; 0.4973 0.0021 0.2912; 0.2425 0.2380 0.0530; 0.2575 0.2380 0.4470; 0.4973 0.9979 0.7088; 0.0027 0.0021 0.2088; 0.2575 0.7620 0.5530; 0.2425 0.7620 0.9470; 0.4979 0.5012 0.7863; 0.7403 0.2405 0.5511; 0.7597 0.7595 0.0511; 0.7403 0.7595 0.4489; 0.7597 0.2405 0.9489; 0.4979 0.4988 0.2137"}}, "run_times": ["a search with the learned potential PET-MAD (24 atoms): 116 s on 16 vCPUs (AMD EPYC).", "a search with the learned potential PET-MAD (24 atoms): 150 s on 32 vCPUs (Intel Xeon).", "PBEsol relaxation in VASP, 6 runs (24 atoms): 140 to 357 s each on 16 vCPUs (AMD EPYC, Intel Xeon).", "PBEsol forces on displaced atoms in VASP, 2 runs (24 atoms): 1,036 to 1,206 s each on 16 vCPUs (AMD EPYC).", "r²SCAN+rVV10 relaxation in VASP (24 atoms): 819 s on 16 vCPUs (AMD EPYC).", "PBEsol permittivity and Born charges by perturbation theory in VASP, 2 runs (24 atoms): 1,206 to 2,515 s each on 16 vCPUs (AMD EPYC).", "r²SCAN+rVV10 forces on displaced atoms in VASP, 3 runs (24 atoms): 488 to 1,555 s each on 16 vCPUs (AMD EPYC, Intel Xeon).", "r²SCAN+rVV10 relaxation under constant forces in VASP (24 atoms): 702 s on 16 vCPUs (Intel Xeon).", "r²SCAN+rVV10 levels on a fine mesh in VASP (24 atoms): 739 s on 16 vCPUs (AMD EPYC).", "PBEsol relaxation under constant forces in VASP (24 atoms): 108 s on 16 vCPUs (Intel Xeon).", "PBEsol levels on a fine mesh in VASP, 2 runs (24 atoms): 407 to 441 s each on 16 vCPUs (AMD EPYC).", "LDA relaxation in VASP (24 atoms): 191 s on 16 vCPUs (AMD EPYC).", "LDA forces on displaced atoms in VASP, 2 runs (24 atoms): 135 to 679 s each on 16 vCPUs (AMD EPYC).", "LDA permittivity and Born charges by perturbation theory in VASP (24 atoms): 1,290 s on 16 vCPUs (AMD EPYC).", "LDA relaxation under constant forces in VASP (24 atoms): 139 s on 16 vCPUs (AMD EPYC).", "LDA levels on a fine mesh in VASP (24 atoms): 484 s on 16 vCPUs (AMD EPYC).", "HSE06 single point in VASP (24 atoms): 866 s on 32 vCPUs (AMD EPYC).", "dielectric-dependent hybrid single point in VASP (24 atoms): 705 s on 32 vCPUs (AMD EPYC)."]}